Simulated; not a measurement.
{"formula": "FrYbSe2", "space_group": "R-3m", "property": "relaxed structure and formation energy", "method": {"name": "r²SCAN+rVV10", "program": "our DFT code", "known_error": "On compounds with a large volume per atom in our tests, it missed measured formation enthalpies by 0.06 eV per atom and volumes by 1.7% on average."}, "notes": ["A learned potential took the relaxation's first steps, and DFT finished it. No distortion of lower symmetry was looked for, except any that an order of spins or orbitals brings, so the crystal may be unstable against one.", "The values with spin–orbit coupling rest on a further run, with no atom moved and the spins started along c. All the others leave it out. In our tests on six compounds, our DFT code and VASP differed by 0.01 eV per atom on average in the coupling's effect on the formation energy.", "The hull is built from a list of measured and predicted phases of these elements, in the same method. Most of those were relaxed by a learned potential and then loosely by DFT, which in a few left the potential's cell as it was.", "The states at the Fermi level are averaged over about 0.1 eV.", "The formation energy is relative to bcc Fr (a calculated form, as the solid has never been made), fcc Yb and trigonal Se.", "Nearly all the compounds of Fr from which the hull is built are copies of like elements' compounds, so a missing competing phase is likelier than usual.", "r²SCAN binds trivalent Yb too weakly, by about 0.6 eV for each Yb atom beyond its usual error, and divalent YbCl₂ by 0.4, in our tests against measurement. It also puts Yb's filled 4f levels too high, which narrows the gap of a compound of divalent Yb or closes it.", "Francium has no stable isotope, so this crystal is radioactive.", "r²SCAN+rVV10 can give a metal moments that are too large, or that the real one lacks, and can choose the wrong order."], "caution": "Some of these results are doubtful; see the notes after them.", "values": {"formation_energy_eV_per_atom": -1.767, "energy_above_hull_meV_per_atom": 2, "band_gap_eV": 0.0, "states_at_fermi_level_per_eV_per_atom": 0.71, "unenhanced_sommerfeld_coefficient_mJ_per_K2_per_mol_of_atoms": 1.68, "density_g_per_cm3": 7.12, "volume_Å3_per_atom": 32.29, "magnetic_order": "antiferromagnetic", "kind_of_order_is_decided_in_this_method": true, "net_moment_μB_per_formula_unit": 0.0, "formation_energy_with_spin_orbit_eV_per_atom": -1.79, "band_gap_with_spin_orbit_eV": 0.0, "states_at_fermi_level_with_spin_orbit_per_eV_per_atom": 0.79, "dimensions_of_bonding": 3, "is_polar": false, "nearest_neighbours_Å": {"Yb–Se": 2.86, "Fr–Se": 3.63}, "neighbours": {"Fr": "6 Se at 3.63 Å", "Yb": "6 Se at 2.86 Å [YbSe₆ octahedron, angles 85 to 95°]", "Se": "3 Yb at 2.86 Å and 3 Fr at 3.63 Å"}, "lowest_mixture_of_other_formulas": [{"formula": "FrYb3Se4", "space_group": "P6_3/mmc", "share_of_atoms": 0.667, "formation_energy_eV_per_atom": -2.104, "structure_is_by_analogy": true}, {"formula": "Fr2Se2", "space_group": "Pbam", "share_of_atoms": 0.333, "formation_energy_eV_per_atom": -1.098, "structure_is_by_analogy": true}], "energy_above_that_mixture_meV_per_atom": 2}, "structure": {"cell": {"a": 4.217, "c": 25.162}, "sites": [["Fr", "3a", 0, 0, 0], ["Yb", "3b", 0, 0, 0.5], ["Se", "6c", 0, 0, 0.2262]], "relaxed_in": "r²SCAN+rVV10", "before_relaxation": {"source": "a guess, made by putting other elements into another crystal's structure, with its cell estimated from like compounds, by learned potentials and a fit to DFT's volumes", "space_group": "R-3m", "cell": {"a": 4.25, "c": 25.346}, "sites": [["Fr", "3a", 0, 0, 0], ["Yb", "3b", 0, 0, 0.5], ["Se", "6c", 0, 0, 0.2276]]}}, "notes_on_the_results": {"notes": ["Through its 6 Se, Yb shares edges with 6 Yb. That count leaves out Fr.", "Another structure of this formula, one built by analogy with a form of CsYbSe₂, in space group P6_3/mmc, lies 3 meV per atom below the crystal, which counts as a tie, and has nearly the same volume.", "The relaxed crystal is itself among the listed phases, one built by analogy with a form of CsYbS₂.", "With an open 4f shell on Yb, the crystal may really have a gap: in our tests r²SCAN left none in NaYbS₂, to which HSE06 gave 2.2 eV."]}, "run_times": {"relaxation_and_ground_state": ["The learned potential PET-MAD, first guess at the structure, which DFT may not use (4 atoms): 12 s on 4 vCPUs (AMD EPYC).", "Our DFT code, r²SCAN+rVV10 single point, 9 runs: from 36 s (4 atoms, 432 k-points, light settings) to 1.9 min (4 atoms, 196 k-points, spin-polarised, light settings) on 4 vCPUs (Intel Xeon), summing to 12 min.", "Our DFT code, r²SCAN+rVV10 single point, 6 runs (spin-polarised): from 24 s (8 atoms, 100 k-points, light settings) to 4.2 min (8 atoms, 1,024 k-points) on 16 vCPUs (Intel Xeon), summing to 8.6 min.", "Our DFT code, r²SCAN+rVV10 relaxation, 2 runs (4 atoms, spin-polarised): 3.0 min (338 k-points, 7 steps) and 3.7 min (2,048 k-points, 4 steps) on 16 vCPUs (Intel Xeon).", "Our DFT code, r²SCAN+rVV10 single point with band energies (8 atoms, 1,024 k-points, bands at 255 k-points, spin-polarised): 5.1 min on 16 vCPUs (Intel Xeon).", "Our DFT code, r²SCAN+rVV10 single point with density of states (8 atoms, 72 k-points, 576-point k-mesh for the density of states, spin-polarised): 52 s on 16 vCPUs (Intel Xeon).", "Our DFT code, r²SCAN+rVV10+SOC single point with density of states (8 atoms, 72 k-points, 576-point k-mesh for the density of states): 8.0 min on 16 vCPUs (Intel Xeon).", "Together these used 8.6 vCPU-hours."]}}